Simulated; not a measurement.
{"formula": "SrCuMn2Se4", "space_group": "Cmcm", "property": "plasma frequency and Fermi velocity", "method": {"name": "r²SCAN", "program": "The DFT code and BoltzTraP2 26.3.1", "known_error": "In our tests on 28 metals, its plasma frequencies missed the measured ones by 13% in the median and were mostly too high, most of all in the magnets Fe and FeSn, at 1.7 and 2.6 times the measured."}, "notes": ["BoltzTraP2 interpolated the bands from 124 irreducible k-points. The sums over the Fermi surface are at 300 K, without spin–orbit coupling. The plasma frequency is Drude's, unscreened. All electrons are taken to have one mean free path λ, which isn't calculated. Correlations that make electrons heavier are left out.", "These are the figures of the magnetic order that is given, and can change much with that order.", "The remaining notes are on the crystal's structure and ground state.", "Without a U, r²SCAN can turn an insulating sulfide or selenide with moments into a metal, as r²SCAN did GaV₄S₈ in our tests, though most such metals had no gap in HSE06 either.", "r²SCAN can give a metal moments that are too large, or that the real one lacks, and can choose the wrong order."], "values": {"plasma_frequency_eV": 1.64, "rms_fermi_velocity_1e5_m_per_s": 2.32, "resistivity_times_mean_free_path_1e-16_ohm_m2": 46.4, "lowest_plasma_frequency_eV": 1.3, "highest_plasma_frequency_eV": 2.08, "resistivity_times_mean_free_path_along_best_axis_1e-16_ohm_m2": 32.1, "resistivity_times_mean_free_path_along_worst_axis_1e-16_ohm_m2": 69.6, "spin_polarisation_of_current_percent": 100}, "structure": {"cell": {"a": 3.956, "b": 12.991, "c": 13.566}, "sites": [["Sr", "4c", 0, 0.1239, 0.25], ["Cu", "4c", 0, 0.846, 0.25], ["Mn", "8f", 0, 0.3703, 0.0624], ["Se", "4a", 0, 0, 0], ["Se", "4c", 0, 0.4457, 0.25], ["Se", "8f", 0, 0.2647, 0.6068]], "relaxed_in": "r²SCAN", "starting_structure": "a calculated one from the Alexandria database"}, "ground_state": {"method": "r²SCAN", "program": "dft", "energy_above_hull_meV_per_atom": 82, "magnetic_order": "ferromagnetic"}, "notes_on_the_results": {"notes": ["The plasma frequency is 2.08 eV along a, 1.43 along b and 1.30 along c, with a root mean square of 1.64.", "The resistivity times λ is 32.1 × 10⁻¹⁶ Ω m² along a, 52.0 along b and 69.6 along c, with a harmonic mean of 46.4.", "The mean plasma frequency is 1.64 eV for the majority spin and 0.03 eV for the minority spin, which add in squares. In these sums the two spins have 0.42 and 0.00 states per eV and atom. With one relaxation time, the current's spin polarisation is 100%, in favour of the majority spin."]}, "run_times": {"this_property": ["r²SCAN single point with band energies, 3 runs (16 atoms, 324 k-points, spin-polarised): from 67 s (bands at 124 k-points) to 2.1 min (bands at 320 k-points) on 16 vCPUs (AMD EPYC), summing to 4.6 min.", "BoltzTraP2, band interpolation and Boltzmann transport, 2 runs (16 atoms, 13 bands): 3 s (54 irreducible k-points) and 3 s (124 irreducible k-points) on 4 vCPUs (AMD EPYC).", "Together these used 74 vCPU-minutes."]}}